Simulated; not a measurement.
{"formula": "Cs2Li2PuO4", "space_group": "C2/m", "property": "magnetic ordering temperature, exchange couplings and magnons", "method": {"name": "r²SCAN+U (U = 1 eV on Pu) fit to collinear orders' energies, with a classical Monte Carlo", "program": "The DFT code and UppASD 6.0.2", "known_error": "Our tests had too few crystals with such spins to give its error."}, "notes": ["The couplings are from the energies of collinear orders, with the relaxed crystal held. 14 runs were made, in cells of up to 36 atoms. The k-meshes have 18 to 40 points.", "The Curie–Weiss temperature is much rougher than an ordering temperature, and can have the wrong sign where couplings compete.", "With the same couplings, quantum spins S would have mean-field and Curie–Weiss temperatures (S + 1)/S times as large as these classical ones.", "With a U the couplings and magnons may still be too strong. Classical spins order too low, which can hide that in the temperature.", "The remaining notes are on the crystal's structure and ground state.", "With spin–orbit coupling a gap in r²SCAN+U is usually too narrow, so it needn't be nearer the real one than the gap without.", "r²SCAN+U can choose the wrong magnetic order, or give one to a crystal that really has none."], "caution": "Some of these results are doubtful; see the notes after them.", "values": {"neel_temperature_K": null}, "structure": {"cell": {"a": 12.725, "b": 3.587, "c": 6.934, "beta": 109.77}, "sites": [["Cs", "4i", 0.1453, 0, 0.5805], ["Li", "4i", 0.319, 0, 0.0185], ["Pu", "2a", 0, 0, 0], ["O", "4i", 0.1852, 0, 0.1082], ["O", "4i", 0.4807, 0, 0.1945]], "relaxed_in": "r²SCAN+U (U = 1 eV on Pu)", "starting_structure": "a calculated one from the Alexandria database"}, "ground_state": {"method": "r²SCAN+U", "program": "dft", "energy_above_hull_meV_per_atom": 0, "magnetic_order": "antiferromagnetic"}, "notes_on_the_results": {"notes": ["Because of the f moments of Pu, none of the figures below is given as a value.", "They are fitted to E = −Σ J e·e over pairs of unit vectors, so a positive J favours parallel spins. There are 4 couplings, out to 7.2 Å, which take in those of longer bonds. Of the couplings, 1 is too small to tell from none, and taken as none. The fit misses the energies by 0.04 meV per spin, where those energies span 3.5 meV per spin. So large a misfit could hide weak couplings that matter, so the results are rough. The spins are Pu 4.0 μB, by the orders' net moments. Spin–orbit coupling is left out, and the functional describes the f moments of Pu badly, so what follows may be far from the truth.", "The chief couplings in meV, each with the first atom's number of such neighbours and how their spins lie: Pu–Pu −1.64 (2 at 3.59 Å, opposed), +0.10 (4 at 6.61 Å, half opposed), +0.20 (2 at 7.17 Å, parallel).", "All of one atom's couplings add up to: Pu +3.68 meV. In such a sum each counts as positive where it favours this order. In the model, parallel spins lie 3.1 meV per spin above this order, with the structure held.", "In the model this order is stable against every small turn, so no spiral, canting or other order lies lower.", "In a classical Monte Carlo (UppASD) it orders at 0.49 K, against 14 K in mean field. In two directions or three the order has next to no stiffness against a slow twist, since its couplings are weak there, or cancel. The Monte Carlo's figure then rests on what little holds the order together, and on the shape of the sample that was simulated, so it isn't given as a value. Whether and where the real crystal orders would also depend on quantum fluctuations and on the anisotropy, which is left out. The Curie–Weiss temperature is −9.6 K for these classical spins.", "Magnons, by UppASD's linear spin-wave theory without anisotropy: their band is 2.1 meV wide, and long waves travel at 1.1 km/s in the fastest direction. The long waves' speed in the slowest direction couldn't be settled.", "The remaining notes are on the crystal's structure and ground state.", "The ground state's moments on plutonium are the spins alone, without the orbital moments that spin–orbit coupling brings. The real moments on plutonium, and their order, may be quite different, or they may vanish."]}, "run_times": {"this_property": ["r²SCAN+U single point, 8 runs (spin-polarised): from 11 s (18 atoms, 36 k-points) to 87 s (36 atoms, 18 k-points) on 16 vCPUs, summing to 5.4 min.", "r²SCAN+U single point, 6 runs (18 atoms, 40 k-points, spin-polarised): 68 s to 1.9 min each on 4 vCPUs (Intel Xeon), summing to 10 min.", "UppASD, classical Heisenberg Monte Carlo temperature scan with the model's ground state and spin waves (2 spins and 8 couplings per cell, supercells of some thousands of spins): 16 s on 16 vCPUs (Intel Xeon).", "Together these used 2.2 vCPU-hours."]}}